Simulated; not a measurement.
{"material": "amorphous SiO₂/largely crystalline HfO₂ with an oxide layer of 50% Hg and 50% La", "family": "dipole layers between amorphous silica and largely crystalline hafnia", "design": {"dopant": "La", "codopant": "Hg", "share": 50}, "added_cations_1e14_per_cm2": {"Hg": 3.63, "La": 3.63}, "method": "Learned potentials made this structure. NEP89 quenched the two films, and PET-MAD relaxed them, and then, with every mass set to 25 u, melted the middle of the stack at 5000 K, held it at 3200 K for 4.5 ps, cooled it to 1400 K in 9 ps and then to 100 K, and relaxed it. r²SCAN at 500 eV (PAW, Γ point, dipole correction) then relaxed it for up to 12 steps, towards 0.12 eV/Å. Atoms tagged 0 stayed where the potentials put them, and those tagged 2 moved as one body. The undoped stacks' and crystalline oxides' values were calculated beforehand in the DFT code, with the same PAW files. A threshold shift is the vacuum step of a blank, which is the same stack with a layer of HfO₂, less this stack's.", "check_against_measurements": "This method missed its check: for six elements, differences between mean shifts were 0.32 V off, where 0.25 was allowed and predicting no change gives 0.44. That supports a large change's direction, and not its size. The other quantities are unchecked. No measured shift was compared for Hg.", "limits": "There is no silicon channel, gate metal or fixed charge, and the layer was put at the interface by hand. The potentials have no explicit long-range electrostatics. PET-MAD's energies favour large dipoles more than r²SCAN's do, so it probably exaggerates differences between layers. The slab's free faces can set its gap. The melt's height is fixed by an assumed volume for each oxide, which the added thickness mostly repeats.", "note": "This is one small glass. Its step scatters from glass to glass by 0.6 to 1.2 V, depending on the layer, so only the mean of many is a prediction. A state's shares are as the DFT code divides it among the atoms, and another division would give other shares.", "zero_of_the_shifts": "The blank only adds HfO₂ to HfO₂, which should shift nothing, yet its vacuum step lies 0.26 ± 0.05 V from that of the stack with no layer, for an unknown cause. So the zero of these shifts is unsure by about that much, and those from the blank were mostly more negative than the measured ones.", "r2SCAN": {"vacuum_step_hafnia_less_silica_eV": -1.629, "slab_gap_eV": 2.932, "highest_filled_state_shares": {"O": 0.9, "Si": 0.04, "Hf": 0.0, "Hg": 0.06, "La": 0.0}, "lowest_empty_state_shares": {"O": 0.53, "Si": 0.02, "Hf": 0.05, "Hg": 0.37, "La": 0.03}, "threshold_shift_V": -0.031, "largest_force_left_eV_per_angstrom": 0.095, "dopants": {"Hg": {"effective_coordination_number": 2.75, "oxygen_bond_angstrom": 2.118, "share_of_its_oxygens_on_Si": 0.58, "share_of_its_oxygens_on_Hf": 0.42}, "La": {"effective_coordination_number": 5.07, "oxygen_bond_angstrom": 2.421, "share_of_its_oxygens_on_Si": 0.4, "share_of_its_oxygens_on_Hf": 0.53}}, "Si_O_Si_bridges": 42, "oxygens_on_one_Si": 12, "O_O_bonds": 0}, "structure_from_the_learned_potentials": {"cell_angstrom": [10.5, 10.5, 29.0], "elements": "O O O O O O Si O O O O Si O Si O O O O O O Si Si O O O Si O O Si Si O O Si O O O Si Si O O O Si O Si O Si O O O O O Si Si Si O O Si Si O Si O Si O Si O O O Si O O O Si O Hf Hf O O Hf O Hf Hf O O Hf O O Hf O O O O O Hf Hf Hf O O O O O O Hf O Hf O O O Hf O Hf O Hf Hf Hf O O Hf O O O O O O Hf O O O O O O O O Hf O O O Hf Hf O O Hf Hf O O Hg O Hg O La O La O Hg Hg O O La O O La O O", "tags": "011100101001001010101011100101000010110010110100011001110010010011011101122211221122222221111111222122221222111221111121211112221121122121222111111111111111111111", "positions_angstrom": [[5.513, 0.102, 5.402], [9.444, 0.802, 9.667], [9.056, 7.264, 11.9], [6.608, 7.259, 10.142], [1.048, 9.253, 6.165], [4.401, 6.578, 8.29], [4.37, 3.461, 9.544], [0.268, 1.223, 5.36], [4.15, 9.396, 14.506], [9.171, 1.807, 7.347], [7.974, 6.078, 5.232], [4.275, 0.507, 14.235], [6.774, 4.021, 6.211], [9.333, 6.546, 7.974], [8.513, 9.083, 10.303], [2.059, 8.61, 8.479], [0.051, 8.263, 13.762], [5.366, 3.629, 8.292], [9.187, 6.601, 9.557], [2.837, 3.448, 8.852], [5.212, 7.614, 9.27], [8.251, 4.642, 6.011], [4.548, 4.747, 10.589], [9.476, 8.389, 16.148], [5.512, 6.31, 12.498], [6.03, 10.327, 8.416], [4.247, 4.987, 6.248], [6.669, 0.261, 9.816], [10.263, 1.562, 8.499], [2.406, 8.664, 10.083], [8.074, 7.434, 7.419], [4.642, 2.486, 5.993], [9.298, 1.867, 5.726], [9.106, 3.44, 5.289], [1.416, 0.199, 12.857], [2.879, 0.58, 5.901], [0.151, 7.522, 12.269], [1.596, 4.776, 12.51], [4.71, 0.629, 7.875], [7.489, 8.835, 5.306], [3.933, 0.788, 12.634], [4.408, 0.924, 6.285], [1.172, 8.084, 11.07], [2.495, 0.707, 11.781], [7.22, 0.104, 7.362], [4.713, 4.936, 12.188], [5.75, 8.758, 8.178], [9.016, 5.047, 7.4], [2.831, 7.26, 6.344], [1.999, 2.083, 11.098], [2.63, 10.182, 10.537], [1.318, 0.357, 6.281], [1.547, 7.996, 7.071], [1.665, 3.206, 9.98], [3.193, 4.957, 12.91], [1.444, 4.508, 10.928], [7.268, 7.373, 5.986], [4.265, 6.544, 6.668], [7.849, 10.348, 17.874], [5.257, 3.793, 6.68], [1.049, 0.831, 7.818], [0.038, 7.495, 15.286], [5.643, 7.14, 6.026], [7.098, 10.354, 5.75], [4.643, 2.164, 10.404], [3.955, 8.034, 10.281], [0.276, 7.023, 7.354], [8.195, 0.156, 10.472], [5.423, 3.758, 13.047], [0.307, 2.923, 9.174], [8.124, 0.929, 5.088], [8.224, 7.525, 10.483], [2.131, 7.27, 20.179], [0.415, 1.893, 23.481], [0.416, 7.148, 23.479], [5.668, 3.046, 23.902], [0.492, 10.045, 18.129], [5.795, 3.609, 18.477], [9.17, 8.298, 23.904], [9.167, 9.733, 22.375], [9.196, 8.744, 18.256], [9.024, 7.337, 19.844], [2.161, 8.296, 23.905], [7.415, 7.15, 23.484], [7.415, 0.644, 21.894], [3.915, 0.644, 21.892], [2.166, 4.482, 22.382], [5.666, 8.297, 23.912], [9.166, 5.856, 23.853], [5.68, 4.711, 20.233], [3.91, 4.383, 18.267], [0.286, 2.343, 18.179], [7.262, 6.33, 19.843], [2.093, 8.589, 18.632], [7.495, 0.774, 19.686], [0.319, 4.856, 18.295], [7.419, 3.37, 22.088], [3.916, 5.895, 21.897], [0.419, 5.887, 21.9], [8.858, 3.818, 16.453], [0.417, 3.361, 22.09], [3.915, 7.146, 23.484], [5.663, 0.606, 23.849], [2.165, 9.731, 22.374], [10.056, 1.84, 15.256], [0.416, 8.611, 22.081], [2.169, 5.854, 23.854], [5.667, 4.486, 22.378], [9.195, 1.996, 20.062], [3.974, 0.563, 19.798], [7.405, 4.978, 18.317], [5.665, 9.734, 22.38], [9.17, 4.484, 22.381], [9.181, 3.546, 18.66], [3.812, 9.845, 18.169], [9.165, 4.788, 20.277], [1.968, 3.602, 18.419], [5.785, 10.075, 20.254], [2.164, 3.043, 23.91], [1.554, 7.934, 15.826], [3.916, 3.369, 22.093], [5.38, 1.913, 19.393], [7.353, 7.572, 17.866], [3.841, 6.058, 19.74], [2.106, 4.719, 20.18], [9.165, 0.603, 23.848], [3.917, 8.618, 22.095], [0.415, 0.637, 21.896], [6.067, 3.474, 16.427], [9.17, 9.972, 20.106], [7.415, 5.896, 21.9], [5.505, 7.215, 19.903], [0.184, 3.77, 15.446], [9.166, 3.045, 23.907], [5.664, 5.855, 23.852], [1.963, 3.741, 16.34], [7.416, 1.9, 23.477], [0.319, 6.198, 19.828], [7.415, 8.618, 22.093], [2.164, 0.601, 23.846], [3.915, 1.896, 23.478], [0.422, 0.866, 19.668], [2.123, 9.96, 20.23], [7.52, 2.357, 18.292], [5.581, 8.711, 17.936], [10.119, 5.92, 15.298], [4.803, 7.927, 13.337], [0.409, 7.535, 18.295], [7.697, 1.646, 16.022], [0.867, 6.174, 12.749], [1.023, 0.064, 14.978], [0.969, 3.766, 13.599], [3.312, 6.837, 15.741], [6.202, 1.889, 11.813], [3.448, 7.163, 18.072], [3.102, 1.243, 15.104], [4.197, 3.54, 15.086], [5.678, 1.204, 14.662], [8.001, 0.773, 11.946], [7.419, 5.753, 16.122], [5.096, 5.876, 15.614], [2.399, 1.893, 19.455]]}, "structure_after_r2SCAN": {"cell_angstrom": [10.5, 10.5, 29.0], "elements": "O O O O O O Si O O O O Si O Si O O O O O O Si Si O O O Si O O Si Si O O Si O O O Si Si O O O Si O Si O Si O O O O O Si Si Si O O Si Si O Si O Si O Si O O O Si O O O Si O Hf Hf O O Hf O Hf Hf O O Hf O O Hf O O O O O Hf Hf Hf O O O O O O Hf O Hf O O O Hf O Hf O Hf Hf Hf O O Hf O O O O O O Hf O O O O O O O O Hf O O O Hf Hf O O Hf Hf O O Hg O Hg O La O La O Hg Hg O O La O O La O O", "tags": "011100101001001010101011100101000010110010110100011001110010010011011101122211221122222221111111222122221222111221111121211112221121122121222111111111111111111111", "positions_angstrom": [[5.513, 0.102, 5.402], [9.455, 0.793, 9.671], [9.021, 7.205, 11.87], [6.585, 7.259, 10.125], [1.048, 9.253, 6.165], [4.401, 6.578, 8.29], [4.364, 3.458, 9.53], [0.268, 1.223, 5.36], [3.912, 9.343, 14.363], [9.171, 1.807, 7.347], [7.974, 6.078, 5.232], [4.041, 0.454, 14.142], [6.774, 4.021, 6.211], [9.333, 6.546, 7.974], [8.502, 9.076, 10.325], [2.059, 8.61, 8.479], [-0.069, 8.403, 13.601], [5.366, 3.629, 8.292], [9.175, 6.601, 9.548], [2.837, 3.448, 8.852], [5.189, 7.63, 9.265], [8.251, 4.642, 6.011], [4.562, 4.769, 10.523], [9.096, 8.542, 15.815], [5.504, 6.327, 12.422], [6.03, 10.327, 8.416], [4.247, 4.987, 6.248], [6.672, 0.262, 9.813], [10.263, 1.562, 8.499], [2.382, 8.73, 10.059], [8.074, 7.434, 7.419], [4.642, 2.486, 5.993], [9.298, 1.867, 5.726], [9.106, 3.44, 5.289], [1.241, 0.286, 12.73], [2.879, 0.58, 5.901], [0.107, 7.602, 12.169], [1.534, 4.895, 12.356], [4.71, 0.629, 7.875], [7.489, 8.835, 5.306], [3.766, 0.842, 12.567], [4.408, 0.924, 6.285], [1.099, 8.187, 10.979], [2.358, 0.78, 11.702], [7.22, 0.104, 7.362], [4.706, 4.948, 12.12], [5.75, 8.758, 8.178], [9.016, 5.047, 7.4], [2.831, 7.26, 6.344], [1.939, 2.208, 11.079], [2.566, 10.266, 10.46], [1.318, 0.357, 6.281], [1.547, 7.996, 7.071], [1.618, 3.287, 9.921], [3.141, 4.938, 12.748], [1.367, 4.651, 10.773], [7.268, 7.373, 5.986], [4.265, 6.544, 6.668], [7.41, 10.373, 17.515], [5.257, 3.793, 6.68], [1.049, 0.831, 7.818], [-0.279, 7.625, 15.096], [5.643, 7.14, 6.026], [7.098, 10.354, 5.75], [4.634, 2.175, 10.411], [3.933, 8.093, 10.274], [0.276, 7.023, 7.354], [8.195, 0.155, 10.47], [5.396, 3.785, 13.0], [0.272, 2.957, 9.122], [8.124, 0.929, 5.088], [8.194, 7.516, 10.466], [1.669, 7.241, 19.764], [-0.043, 1.874, 23.093], [-0.042, 7.129, 23.091], [5.21, 3.028, 23.515], [0.043, 10.057, 17.737], [5.356, 3.599, 18.126], [8.712, 8.279, 23.516], [8.709, 9.714, 21.987], [8.72, 8.751, 17.908], [8.551, 7.33, 19.483], [1.703, 8.277, 23.517], [6.957, 7.131, 23.096], [6.957, 0.625, 21.507], [3.457, 0.625, 21.505], [1.708, 4.464, 21.994], [5.208, 8.279, 23.524], [8.708, 5.837, 23.465], [5.235, 4.698, 19.863], [3.472, 4.356, 17.9], [-0.158, 2.332, 17.824], [6.801, 6.329, 19.467], [1.626, 8.551, 18.196], [7.029, 0.78, 19.311], [-0.106, 4.843, 17.904], [6.961, 3.351, 21.7], [3.458, 5.876, 21.509], [-0.039, 5.868, 21.512], [8.454, 3.882, 16.091], [-0.041, 3.342, 21.702], [3.457, 7.127, 23.096], [5.205, 0.587, 23.461], [1.707, 9.712, 21.986], [9.743, 1.968, 14.902], [-0.042, 8.592, 21.693], [1.71, 5.835, 23.466], [5.209, 4.468, 21.99], [8.747, 1.988, 19.695], [3.518, 0.511, 19.402], [6.963, 4.975, 17.961], [5.207, 9.716, 21.992], [8.712, 4.466, 21.994], [8.741, 3.549, 18.301], [3.342, 9.825, 17.757], [8.723, 4.782, 19.901], [1.54, 3.57, 18.102], [5.33, 10.054, 19.869], [1.706, 3.024, 23.523], [1.205, 8.077, 15.754], [3.458, 3.35, 21.705], [4.907, 1.871, 18.966], [6.915, 7.573, 17.45], [3.393, 6.046, 19.356], [1.652, 4.696, 19.821], [8.707, 0.584, 23.46], [3.459, 8.599, 21.707], [-0.043, 0.618, 21.508], [5.652, 3.518, 16.093], [8.719, 9.963, 19.73], [6.957, 5.878, 21.512], [5.051, 7.209, 19.511], [-0.172, 3.899, 15.16], [8.708, 3.027, 23.52], [5.206, 5.837, 23.464], [1.579, 3.697, 16.044], [6.958, 1.881, 23.089], [-0.14, 6.188, 19.444], [6.957, 8.599, 21.705], [1.706, 0.582, 23.458], [3.457, 1.877, 23.09], [-0.024, 0.846, 19.294], [1.666, 9.92, 19.83], [7.077, 2.376, 17.952], [5.132, 8.712, 17.513], [9.852, 6.047, 15.031], [4.689, 7.94, 13.19], [-0.093, 7.522, 17.932], [7.398, 1.66, 15.682], [0.973, 6.352, 12.682], [0.689, 0.184, 14.84], [0.812, 3.904, 13.392], [2.891, 6.914, 15.408], [6.191, 1.896, 11.803], [3.026, 7.138, 17.707], [2.885, 1.189, 15.026], [3.757, 3.527, 14.832], [5.479, 1.083, 14.507], [7.981, 0.765, 11.946], [6.905, 5.695, 15.723], [4.622, 5.892, 15.236], [1.949, 1.856, 19.102]]}, "run_times": ["melt and quench of 2 cells with the learned potential PET-MAD, 64 runs (162 atoms): 2,483 to 5,645 s each on 4 vCPUs (AMD EPYC, Intel Xeon).", "r²SCAN relaxation, 117 runs (162 atoms): 129 to 1,489 s each on 16 vCPUs (AMD EPYC, Intel Xeon).", "HSE06 single point, 3 runs (162 atoms): 426 to 849 s each on 16 vCPUs (AMD EPYC, Intel Xeon)."]}